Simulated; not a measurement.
{"formula": "USn2Cl8", "space_group": "C2/m", "property": "Mössbauer parameters", "of": {"nucleus": "119Sn"}, "method": {"name": "r²SCAN+rVV10", "program": "dft", "known_error": "In our tests its isomer shifts missed 27 measured ones by 0.12 mm/s on average, and its splittings were typically a quarter off, and too large for tin(II)."}, "notes": ["The parameters are for atoms at rest. Velocities are for the γ ray of 23.87 keV. The splitting has the sign of eQVzz, for the excited level's tabulated quadrupole moment Q of −132 mb (Stone, IAEA, INDC(NDS)-0833, 2021).", "The hyperfine field rests on the calculated magnetic order, leaves out its orbital and dipolar parts, and isn't given as a value. At Sb in Pd₂MnSb it was 15% too large (Phys. Rev. C 13, OSTI 7362589).", "The isomer shift is against CaSnO₃ or SnO₂, from the density at the nucleus by a straight line that is fitted to the measured shifts of 27 sites. How well it ranks similar crystals hasn't been tested.", "Spin–orbit coupling is left out, which can move the gradients at and beside U and Sn. In our tests it moved some heavy elements' by next to nothing, and Bi's in Bi₂Se₃ by over half.", "The gradients are those of the magnetic state, whose order, uneven filling of the orbitals or slight distortion can give a site a gradient or an asymmetry that the structure's symmetry forbids.", "The remaining notes are on the crystal's structure and ground state.", "A partly filled 5f shell has several states in r²SCAN, and a calculation can end in one that is up to 0.1 eV per atom above the lowest, with another gap and another ranking of the magnetic orders. In our tests against measurement, r²SCAN bound uranium's fluorides and chlorides too strongly, by 0.06 to 0.24 eV per atom, and most at its highest valences.", "The ground state's moments on uranium are the spins alone, without the orbital moments that spin–orbit coupling brings. The real moments on uranium, and their order, may be quite different, or they may vanish.", "r²SCAN puts the filled 5f levels of uranium too high and the empty ones too low, so the real gap may be much wider than r²SCAN's, as it was by 1.5 to 2 eV in our tests of three dioxides.", "With spin–orbit coupling a gap in r²SCAN+rVV10 is usually too narrow, so it needn't be nearer the real one than the gap without.", "r²SCAN+rVV10 can choose the wrong magnetic order, or give one to a crystal that really has none."], "structure": {"cell": {"a": 12.224, "b": 9.285, "c": 6.188, "beta": 108.64}, "sites": [["U", "2a", 0, 0, 0], ["Sn", "4i", 0.3586, 0, 0.7193], ["Cl", "4i", 0.1251, 0, 0.7328], ["Cl", "4i", 0.4062, 0, 0.1574], ["Cl", "8j", 0.1429, 0.1982, 0.2421]], "relaxed_in": "r²SCAN+rVV10", "starting_structure": "a calculated one from the Alexandria database"}, "values": {"sites": {"Sn": {"isomer_shift_mm_per_s": 4.0, "quadrupole_splitting_mm_per_s": 0.86, "Vzz_1e21_V_per_m2": -10.3, "asymmetry": 0.18, "Vzz_axis": "at 15° to its shortest bond (to Cl)", "contact_hyperfine_field_T": null}}}, "ground_state": {"method": "r²SCAN+rVV10", "program": "dft", "energy_above_hull_meV_per_atom": 42, "magnetic_order": "antiferromagnetic"}, "notes_on_the_results": {"notes": ["At Sn the calculation gives a contact hyperfine field of size 5.0 T.", "By Löwdin's projections, Sn's valence shell holds 1.90 s and 1.33 p electrons, of which the p orbital along the axis of Vzz holds 0.49 electrons, and the two across it 0.42 each on average. These counts move charge from anions to cations, so they compare only between sites with like neighbours, and to about 0.03 electron. In our tests an imbalance of under 0.2 electron followed the gradient poorly. In a few test crystals an s electron was worth about +3.6 mm/s of shift, and a p electron −0.4."]}, "run_times": {"this_property": ["r²SCAN+rVV10 single point with electric field gradients (22 atoms, 63 k-points, spin-polarised): 2.8 min on 16 vCPUs (Intel Xeon).", "r²SCAN+rVV10 single point (22 atoms, 63 k-points, spin-polarised): 1.8 min on 16 vCPUs (Intel Xeon).", "Together these used 72 vCPU-minutes."]}}